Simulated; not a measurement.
{"formula": "LiCuHfSeS2", "space_group": "Cmcm", "property": "refractive index and optical absorption", "method": {"name": "r²SCAN by independent particles, moved to HSE06's gap, without excitons, local fields, phonons or spin–orbit coupling", "program": "dft", "known_error": "In our tests on 54 crystals with direct gaps over 1.2 eV, it missed the refractive index measured below the gap by 3% on average, while Abbe numbers were about a quarter too high, and absorption near the edge was often only half the measured."}, "notes": ["The onsets share the error of HSE06's gap. In our tests on nine compounds of Cu with an early transition metal, HSE06 was usually too wide, by 0.3 eV on average, and in two such oxides of Ag it was within 0.25.", "Coordinates of k are in the reciprocal axes of the conventional cell.", "The remaining notes are on the crystal's structure and ground state.", "r²SCAN puts Cu's and Ag's filled d levels too high, so such a compound's gap is typically 0.6 to 1.1 eV too narrow, and can close."], "caution": "Some of these results are doubtful; see the notes after them.", "structure": {"cell": {"a": 3.653, "b": 12.549, "c": 9.929}, "sites": [["Li", "4c", 0, 0.2255, 0.25], ["Cu", "4c", 0, 0.5273, 0.25], ["Hf", "4a", 0, 0, 0], ["Se", "4c", 0, 0.9009, 0.25], ["S", "8f", 0, 0.3681, 0.566]], "relaxed_in": "r²SCAN", "starting_structure": "a calculated one from the Open Quantum Materials Database"}, "values": {"refractive_index_at_long_wavelengths": 2.86, "electronic_permittivity": 8.19, "refractive_index_at_589_nm": 3.18, "refractive_index_at_589_nm_by_polarisation": {"along a": 3.08, "along b": 2.89, "along c": 3.53}, "birefringence_at_long_wavelengths": 0.397, "birefringence_at_589_nm": 0.639, "abbe_number": null, "onset_of_direct_absorption_at_1_per_μm_eV": 1.14, "onset_above_band_gap_eV": 0.07, "onset_of_direct_absorption_at_10_per_μm_eV": 2.75, "direct_absorption_at_589_nm_per_μm": 2.6, "efficiency_of_an_ideal_solar_cell_0.5_μm_thick_by_direct_absorption_percent": 26.5}, "ground_state": {"method": "r²SCAN", "program": "dft", "energy_above_hull_meV_per_atom": 43, "magnetic_order": "none"}, "notes_on_the_results": {"notes": ["Every transition is moved up by 0.49 eV, which makes the least direct gap 1.06 eV, as in HSE06. That is also its band gap.", "The transition across r²SCAN's least direct gap, at the zone-boundary point k = (0, 1, 0), is weak: its Kane energy 2|p|²/m is 0.25 eV, as a mean over polarisations (0.74 along a, 0.00 along b and 0.00 along c). The first transition at that point whose mean Kane energy is 1 eV or more lies 1.72 eV higher.", "Some polarisation reaches 1 per μm at 1.07 eV, and each has done so by 1.85 eV. But they don't all reach it at once until 2.67 eV. By axis, it is first reached at 1.07 eV along a, 1.85 eV along b and 1.57 eV along c.", "Up to 8 eV, the mean ε₂, smoothed by 0.1 eV, has peaks of 12 at 3.5 eV, 8.5 at 6.6 eV and 7.8 at 7.5 eV.", "Light of 589 nm lies above the direct gap, so the index there is the real part of a complex one, which we haven't tested and which can change fast with the wavelength. The mean index rises by 0.5169 from 656 to 486 nm, for an Abbe number of 4.2, which doesn't count, since the crystal absorbs at or near those wavelengths.", "Sunlight (AM1.5G) offers 45.1 mA/cm² above the band gap of 1.06 eV, of which a film 500 nm thick on a mirror, with no reflection at its front, absorbs 37.5. With only the radiative loss of a perfect absorber with that gap, a film's efficiency would be 26.5%."]}, "run_times": {"this_property": ["HSE06 single point with band energies (12 atoms, 96 k-points, bands at 1 k-point): 51 s on 16 vCPUs (Intel Xeon).", "HSE06 single point (12 atoms, 96 k-points): 74 s on 16 vCPUs (Intel Xeon).", "r²SCAN single point with independent-particle optics (12 atoms, 180 k-points, 90-point k-mesh for the optics, 131 bands, k·p interpolation between the k-points): 2.0 min on 4 vCPUs (Intel Xeon).", "r²SCAN single point with independent-particle optics (12 atoms, 180 k-points, 1 k-point for the optics, 28 empty bands): 59 s on 4 vCPUs (Intel Xeon).", "Together these used 45 vCPU-minutes."]}}